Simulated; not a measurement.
{"material": "monolayer MoSSe (S side down) on CoSi₂(111)", "family": "contacts to monolayer semiconductors", "design": {"channel": "S-down-MoSSe", "contact": "CoSi2", "face": null}, "system": "monolayer MoSSe (S side down) on CoSi₂(111)", "channel": "MoSSe (S side down)", "contact": "CoSi₂", "contact_structure": "fluorite", "contact_face": "(111)", "method": "One unstrained sheet on a slab of the contact, relaxed in r²SCAN+rVV10 by our DFT code, with 0.1 eV of Gaussian smearing, from a structure that the learned potential PET-MAD had chosen and relaxed. The free sheet's HSE06 band edges, with spin–orbit shifts from r²SCAN in VASP, are placed by the electrostatic potential at the sheet's innermost atoms. The values are the cells' weighted mean.", "check_against_measurements": {"summary": "Against published spectra of 18 monolayers on clean conductors (such as those of Bruix et al.), hole barriers were 0.20 eV off (root mean square, and 0.64 at worst), and the change from one channel to another 0.13 eV off, while three monolayer transistors' electron barriers (Xing et al. and Liu et al.) were 0.16 to 0.63 eV under the calculated ones. The change from one contact to another is much less sure: in those spectra it was 0.23 eV off, no better than predicting no change (0.20), and in devices, mostly of thicker flakes that were calculated as one sheet, it was 0.34 eV off against 0.42, a gain that rests on one laboratory's series, with only 5 of 14 large calculated changes measured at half their size or more. One more measured contact gave no result, as its relaxation didn't settle. A later comparison, with one spectrum each of MoSSe, WSSe, PtTe₂, phosphorene, arsenene and PbI₂ (such as that of Sakano et al.), was worse: their hole barriers were 0.38 eV off (0.73 for phosphorene), and a change of channel 0.41 eV, against 0.73 for predicting none. Beyond those, only the dichalcogenides of Mo and W, PtSe₂, InSe and GaSe were compared. The other properties, the metallic compounds and most of the other contacts weren't.", "properties": {"electron barrier": {"bar": "missed, with an error of 0.23 eV in a change of contact in spectra, against 0.20 for predicting no change, though it met the bar in devices and, over all the spectra, for a change of channel", "least_change_taken_as_resolved": "0.45 eV"}, "hole barrier": {"bar": "missed, with an error of 0.23 eV in a change of contact in spectra, against 0.20 for predicting no change, though it met the bar in devices and, over all the spectra, for a change of channel", "least_change_taken_as_resolved": "0.45 eV"}}, "failed": {"a barrier's change between two contacts, against spectra": "an error in a change of 0.23 eV, against a bar of 0.40 and 0.20 for predicting no change, though it beat that against devices"}}, "limits": "This is an ideal, clean and static contact to an undoped sheet, unlike a metal that is evaporated straight onto one. The free sheet's edges are moved rigidly, which leaves out the contact's screening of the gap and the mixing of their states. Barriers read from transistors can be far lower. Only pure Fe, Co and Ni have spin, and no charge density wave is looked for. The sheet can shift one thin slab's work function by up to about 0.3 eV.", "notes": ["its edges are moved with the potential at its middle, so once carriers enter a band that lies on one side, the barriers can be off by about 0.3 eV"], "definitions": "The electron barrier is the sheet's conduction edge less the Fermi level, and the hole barrier the Fermi level less its valence edge. The spacing is between the two facing planes of atoms. The work of separation parts the two without letting either relax.", "free_sheet": {"structure": "Janus 2H", "lattice_A": [3.237, 3.237], "ionisation_energy_eV": 6.376, "electron_affinity_eV": 4.429}, "values": {"electron_barrier_eV": 0.758, "hole_barrier_eV": 1.189, "work_function_of_slab_underside_eV": 5.274, "vacuum_level_change_on_adding_sheet_eV": -0.81, "rigid_work_of_separation_J_per_m2": 0.42, "spacing_between_outer_planes_A": 2.873}, "cells": [{"contact_thickness": "9 planes", "contact_strains": [-0.004, -0.004], "area_A2": 36.29, "weight": 0.5, "values": {"electron_barrier_eV": 0.782, "hole_barrier_eV": 1.165, "work_function_of_slab_underside_eV": 5.321, "vacuum_level_change_on_adding_sheet_eV": -0.829, "rigid_work_of_separation_J_per_m2": 0.425, "spacing_between_outer_planes_A": 2.83}, "largest_force_eV_per_A": 0.011, "structure_from_learned_potential": {"cell_A": [[6.473, 0.0, 0.0], [-3.237, 5.606, 0.0], [0.0, 0.0, 27.928]], "symbols": ["Mo", "S", "Se", "Mo", "S", "Se", "Mo", "S", "Se", "Mo", "S", "Se", "Si", "Si", "Si", "Co", "Co", "Co", "Si", "Si", "Si", "Si", "Si", "Si", "Co", "Co", "Co", "Si", "Si", "Si", "Si", "Si", "Si", "Co", "Co", "Co", "Si", "Si", "Si"], "positions_A": [[3.274, 5.494, 19.245], [3.278, 7.363, 17.719], [3.275, 7.364, 20.925], [1.654, 8.296, 19.242], [1.655, 10.164, 17.718], [1.655, 10.165, 20.925], [6.507, 5.498, 19.241], [6.511, 7.367, 17.71], [6.51, 7.364, 20.928], [4.894, 8.299, 19.242], [4.89, 10.171, 17.721], [4.89, 10.168, 20.924], [0.0, -0.003, 14.436], [3.236, 1.864, 14.459], [-0.002, 3.734, 14.436], [2.16, 3.726, 13.822], [-1.077, 5.604, 13.819], [-1.084, 1.863, 13.819], [1.077, 1.863, 13.034], [-2.157, 3.732, 13.034], [1.079, 5.598, 13.035], [2.158, 3.737, 11.526], [-1.079, 5.606, 11.526], [5.394, 1.869, 11.526], [1.079, 1.869, 10.733], [-2.158, 3.737, 10.733], [1.079, 5.606, 10.733], [0.0, 0.0, 9.936], [3.237, 1.869, 9.936], [0.0, 3.737, 9.936], [1.079, 1.869, 8.423], [4.316, 3.737, 8.423], [4.316, 0.0, 8.423], [0.0, 0.0, 7.628], [3.237, 1.869, 7.628], [0.0, 3.737, 7.628], [2.158, 3.737, 7.0], [-1.079, 5.606, 7.0], [5.394, 1.869, 7.0]]}, "structure_after_dft": {"cell_A": [[6.473, 0.0, 0.0], [-3.237, 5.606, 0.0], [0.0, 0.0, 27.928]], "symbols": ["Mo", "S", "Se", "Mo", "S", "Se", "Mo", "S", "Se", "Mo", "S", "Se", "Si", "Si", "Si", "Co", "Co", "Co", "Si", "Si", "Si", "Si", "Si", "Si", "Co", "Co", "Co", "Si", "Si", "Si", "Si", "Si", "Si", "Co", "Co", "Co", "Si", "Si", "Si"], "positions_A": [[3.279, 5.506, 18.958], [3.288, 7.372, 17.424], [3.284, 7.378, 20.643], [1.666, 8.304, 18.945], [1.654, 10.169, 17.423], [1.661, 10.172, 20.643], [6.507, 5.505, 18.944], [6.515, 7.378, 17.411], [6.515, 7.375, 20.635], [4.899, 8.317, 18.945], [4.894, 10.187, 17.426], [4.891, 10.181, 20.642], [0.003, 0.003, 14.559], [3.239, 1.864, 14.647], [-0.005, 3.735, 14.567], [2.165, 3.725, 13.937], [-1.073, 5.617, 13.927], [-1.092, 1.868, 13.926], [1.078, 1.87, 13.166], [-2.158, 3.738, 13.165], [1.08, 5.602, 13.168], [2.158, 3.737, 11.648], [-1.079, 5.606, 11.648], [5.394, 1.869, 11.648], [1.079, 1.869, 10.87], [-2.158, 3.737, 10.87], [1.079, 5.606, 10.87], [0.0, 0.0, 10.07], [3.237, 1.869, 10.07], [0.0, 3.737, 10.07], [1.079, 1.869, 8.567], [4.316, 3.737, 8.567], [4.316, 0.0, 8.567], [0.0, 0.0, 7.786], [3.237, 1.869, 7.786], [0.0, 3.737, 7.786], [2.158, 3.737, 7.111], [-1.079, 5.606, 7.111], [5.394, 1.869, 7.111]]}}, {"contact_thickness": "12 planes", "contact_strains": [-0.004, -0.004], "area_A2": 36.29, "weight": 0.5, "values": {"electron_barrier_eV": 0.734, "hole_barrier_eV": 1.213, "work_function_of_slab_underside_eV": 5.228, "vacuum_level_change_on_adding_sheet_eV": -0.792, "rigid_work_of_separation_J_per_m2": 0.416, "spacing_between_outer_planes_A": 2.917}, "largest_force_eV_per_A": 0.034, "structure_from_learned_potential": {"cell_A": [[6.473, 0.0, 0.0], [-3.237, 5.606, 0.0], [0.0, 0.0, 31.007]], "symbols": ["Mo", "S", "Se", "Mo", "S", "Se", "Mo", "S", "Se", "Mo", "S", "Se", "Si", "Si", "Si", "Co", "Co", "Co", "Si", "Si", "Si", "Si", "Si", "Si", "Co", "Co", "Co", "Si", "Si", "Si", "Si", "Si", "Si", "Co", "Co", "Co", "Si", "Si", "Si", "Si", "Si", "Si", "Co", "Co", "Co", "Si", "Si", "Si"], "positions_A": [[3.274, 5.495, 22.326], [3.279, 7.364, 20.799], [3.276, 7.365, 24.005], [1.655, 8.296, 22.321], [1.655, 10.164, 20.798], [1.655, 10.166, 24.005], [6.508, 5.498, 22.322], [6.512, 7.368, 20.791], [6.511, 7.365, 24.007], [4.895, 8.299, 22.322], [4.89, 10.172, 20.801], [4.89, 10.169, 24.005], [-0.001, -0.004, 17.512], [3.236, 1.864, 17.534], [-0.002, 3.734, 17.512], [2.159, 3.726, 16.897], [-1.078, 5.604, 16.895], [-1.085, 1.862, 16.895], [1.076, 1.863, 16.112], [-2.158, 3.732, 16.112], [1.078, 5.598, 16.113], [2.158, 3.737, 14.603], [-1.079, 5.606, 14.603], [5.394, 1.869, 14.603], [1.079, 1.869, 13.817], [-2.158, 3.737, 13.817], [1.079, 5.606, 13.817], [0.0, 0.0, 13.032], [3.237, 1.869, 13.032], [0.0, 3.737, 13.032], [1.079, 1.869, 11.514], [4.316, 3.737, 11.514], [4.316, 0.0, 11.514], [0.0, 0.0, 10.728], [3.237, 1.869, 10.728], [0.0, 3.737, 10.728], [2.158, 3.737, 9.936], [-1.079, 5.606, 9.936], [5.394, 1.869, 9.936], [0.0, 0.0, 8.423], [3.237, 1.869, 8.423], [0.0, 3.737, 8.423], [2.158, 3.737, 7.628], [-1.079, 5.606, 7.628], [5.394, 1.869, 7.628], [1.079, 1.869, 7.0], [4.316, 3.737, 7.0], [4.316, 0.0, 7.0]]}, "structure_after_dft": {"cell_A": [[6.473, 0.0, 0.0], [-3.237, 5.606, 0.0], [0.0, 0.0, 31.007]], "symbols": ["Mo", "S", "Se", "Mo", "S", "Se", "Mo", "S", "Se", "Mo", "S", "Se", "Si", "Si", "Si", "Co", "Co", "Co", "Si", "Si", "Si", "Si", "Si", "Si", "Co", "Co", "Co", "Si", "Si", "Si", "Si", "Si", "Si", "Co", "Co", "Co", "Si", "Si", "Si", "Si", "Si", "Si", "Co", "Co", "Co", "Si", "Si", "Si"], "positions_A": [[3.278, 5.504, 22.072], [3.289, 7.371, 20.541], [3.284, 7.375, 23.758], [1.664, 8.301, 22.063], [1.654, 10.167, 20.54], [1.66, 10.17, 23.758], [6.508, 5.504, 22.062], [6.515, 7.376, 20.532], [6.515, 7.373, 23.753], [4.9, 8.316, 22.063], [4.893, 10.186, 20.542], [4.892, 10.18, 23.759], [0.001, 0.001, 17.595], [3.237, 1.864, 17.672], [-0.005, 3.734, 17.599], [2.162, 3.726, 16.951], [-1.075, 5.614, 16.945], [-1.091, 1.868, 16.944], [1.076, 1.868, 16.19], [-2.158, 3.738, 16.189], [1.079, 5.602, 16.191], [2.158, 3.737, 14.663], [-1.079, 5.606, 14.663], [5.394, 1.869, 14.663], [1.079, 1.869, 13.887], [-2.158, 3.737, 13.887], [1.079, 5.606, 13.887], [0.0, 0.0, 13.133], [3.237, 1.869, 13.133], [0.0, 3.737, 13.133], [1.079, 1.869, 11.587], [4.316, 3.737, 11.587], [4.316, 0.0, 11.587], [0.0, 0.0, 10.835], [3.237, 1.869, 10.835], [0.0, 3.737, 10.835], [2.158, 3.737, 10.044], [-1.079, 5.606, 10.044], [5.394, 1.869, 10.044], [0.0, 0.0, 8.53], [3.237, 1.869, 8.53], [0.0, 3.737, 8.53], [2.158, 3.737, 7.76], [-1.079, 5.606, 7.76], [5.394, 1.869, 7.76], [1.079, 1.869, 7.082], [4.316, 3.737, 7.082], [4.316, 0.0, 7.082]]}}], "notes_on_the_results": {"notes": ["the sheet is polar, so its ionisation energy and affinity are those of the side that faces the contact; on the free sheet's far side the vacuum level differs from that side's by −0.74 eV, in r²SCAN"]}, "run_times": ["starting structure from the learned potential PET-MAD, 2 runs (39 to 48 atoms): 23 to 33 s each on 16 vCPUs (AMD EPYC).", "r²SCAN+rVV10 relaxation in our DFT code, 2 runs (39 to 48 atoms): 189 to 226 s each on 16 vCPUs (AMD EPYC).", "r²SCAN+rVV10 single point in our DFT code, 2 runs (39 to 48 atoms): 65 to 309 s each on 16 vCPUs (AMD EPYC, Intel Xeon).", "r²SCAN+rVV10 single points on the whole and its two parts in our DFT code, 2 runs (39 to 48 atoms): 59 to 152 s each on 16 vCPUs (AMD EPYC, Intel Xeon)."]}